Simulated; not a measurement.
{"formula": "Sc2Ti2GeSi", "space_group": "P4mm", "property": "altermagnetism and spin splitting", "method": {"name": "r²SCAN", "program": "dft", "known_error": "Its classing of a given order agreed with a second analysis for all 137 antiferromagnets in our tests, so it is as sure as the calculated order and structure."}, "notes": ["In the calculated order, spins are parallel out to 6.16 Å, and opposed in all of the Ti–Ti pairs at 7.28 Å and in 2/3 at 7.78 Å. The real crystal's pattern can be another.", "The remaining notes are on the crystal's structure and ground state.", "r²SCAN can give a metal moments that are too large, or that the real one lacks, and can choose the wrong order."], "structure": {"cell": {"a": 3.895, "c": 7.277}, "sites": [["Sc", "1a", 0, 0, 0], ["Sc", "1b", 0.5, 0.5, 0.3059], ["Ti", "2c", 0.5, 0, 0.6576], ["Ge", "1a", 0, 0, 0.3937], ["Si", "1b", 0.5, 0.5, 0.9122]], "relaxed_in": "r²SCAN", "starting_structure": "a calculated one from the Open Quantum Materials Database"}, "values": {"is_altermagnet": false, "largest_spin_moment_within_a_sphere_μB": 0.67}, "ground_state": {"method": "r²SCAN", "program": "dft", "energy_above_hull_meV_per_atom": 0, "magnetic_order": "antiferromagnetic"}, "notes_on_the_results": {"notes": ["It isn't an altermagnet, since a translation takes one spin's atoms to the other's, which makes the two spins' bands the same at every k-point. None of the orders that were searched is one."]}}